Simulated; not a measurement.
{"material": "amorphous SiO₂/largely crystalline HfO₂ with an oxide layer of 50% Al and 50% Lu", "family": "dipole layers between amorphous silica and largely crystalline hafnia", "design": {"dopant": "Al", "codopant": "Lu", "share": 50}, "added_cations_1e14_per_cm2": {"Al": 3.63, "Lu": 3.63}, "method": "Learned potentials made this structure. NEP89 quenched the two films, and PET-MAD relaxed them, and then, with every mass set to 25 u, melted the middle of the stack at 5000 K, held it at 3200 K for 4.5 ps, cooled it to 1400 K in 9 ps and then to 100 K, and relaxed it. r²SCAN at 500 eV (PAW, Γ point, dipole correction) then relaxed it for up to 12 steps, towards 0.12 eV/Å. Atoms tagged 0 stayed where the potentials put them, and those tagged 2 moved as one body. The undoped stacks' and crystalline oxides' values were calculated beforehand in the DFT code, with the same PAW files. A threshold shift is the vacuum step of a blank, which is the same stack with a layer of HfO₂, less this stack's.", "check_against_measurements": "This method missed its check: for six elements, differences between mean shifts were 0.32 V off, where 0.25 was allowed and predicting no change gives 0.44. That supports a large change's direction, and not its size. The other quantities are unchecked. Measured with Al alone, in other stacks: +40 mV for each 10¹⁴/cm² (Suarez-Segovia et al., IEEE Electron Device Letters), and +0.12 V for 0.56 nm of its oxide (Zheng et al., IEEE Transactions on Electron Devices, 2022). No measured shift was compared for Lu.", "limits": "There is no silicon channel, gate metal or fixed charge, and the layer was put at the interface by hand. The potentials have no explicit long-range electrostatics. PET-MAD's energies favour large dipoles more than r²SCAN's do, so it probably exaggerates differences between layers. The slab's free faces can set its gap. The melt's height is fixed by an assumed volume for each oxide, which the added thickness mostly repeats.", "note": "This is one small glass. Its step scatters from glass to glass by 0.6 to 1.2 V, depending on the layer, so only the mean of many is a prediction. A state's shares are as the DFT code divides it among the atoms, and another division would give other shares.", "zero_of_the_shifts": "The blank only adds HfO₂ to HfO₂, which should shift nothing, yet its vacuum step lies 0.26 ± 0.05 V from that of the stack with no layer, for an unknown cause. So the zero of these shifts is unsure by about that much, and those from the blank were mostly more negative than the measured ones. This layer's mean shift is negative from the blank and positive from the stack with no layer, so the calculation doesn't show which way it moves a threshold.", "threshold_shift_of_all_cells_V": {"mean": -0.135, "standard_error": 0.084, "cells": 128, "mean_from_the_stack_with_no_layer": 0.13}, "r2SCAN": {"vacuum_step_hafnia_less_silica_eV": 0.672, "slab_gap_eV": 4.287, "highest_filled_state_shares": {"Si": 0.0, "O": 0.95, "Hf": 0.05, "Al": 0.0, "Lu": 0.0}, "lowest_empty_state_shares": {"Si": 0.07, "O": 0.53, "Hf": 0.32, "Al": 0.01, "Lu": 0.07}, "threshold_shift_V": -1.068, "largest_force_left_eV_per_angstrom": 0.644, "dopants": {"Al": {"effective_coordination_number": 4.07, "oxygen_bond_angstrom": 1.78, "share_of_its_oxygens_on_Si": 0.36, "share_of_its_oxygens_on_Hf": 0.57}, "Lu": {"effective_coordination_number": 4.93, "oxygen_bond_angstrom": 2.18, "share_of_its_oxygens_on_Si": 0.39, "share_of_its_oxygens_on_Hf": 0.72}}, "Si_O_Si_bridges": 44, "oxygens_on_one_Si": 9, "O_O_bonds": 0}, "structure_from_the_learned_potentials": {"cell_angstrom": [10.5, 10.5, 30.0], "elements": "Si O O Si Si Si Si O O Si Si O Si O O O O O O Si O O Si O O O O Si O Si O Si O O O O O O Si O O O Si O Si O Si Si O Si O Si Si O O Si O O O O O O O Si O Si O O O O O O O O O O Hf O O O O O O Hf Hf O Hf Hf Hf Hf O Hf O O Hf Hf Hf O O O O O O Hf Hf O O O O O O O Hf O O Hf O O O O O Hf O Hf O O O O O O O Hf O Hf O Hf Hf O O O Hf O Hf Hf Al O O O Al O Lu Lu O O O O O Al Al Lu O O O Lu", "tags": "11100111110010101000110110011010100010101011100001110010100110110111010111121121121111111211121121112122112111212211122121112212122112112111221111111111111111111111", "positions_angstrom": [[0.311, 0.63, 13.642], [4.834, 5.295, 10.396], [3.504, 8.708, 12.265], [3.596, 3.694, 6.751], [5.059, 10.08, 8.571], [8.018, 4.669, 12.086], [2.298, 5.875, 12.792], [9.818, 0.163, 12.438], [1.566, 4.601, 13.486], [2.32, 9.776, 12.164], [6.963, 6.134, 8.339], [6.933, 4.547, 8.629], [10.121, 9.72, 11.105], [4.485, 0.013, 5.361], [6.459, 5.041, 12.461], [4.47, 0.942, 7.875], [2.893, 0.728, 11.98], [0.477, 1.61, 8.018], [4.698, 9.013, 7.423], [1.615, 8.083, 7.21], [5.609, 7.497, 11.683], [10.0, 6.188, 9.496], [4.222, 6.594, 6.704], [0.415, 3.522, 11.625], [8.024, 3.658, 10.823], [10.227, 4.294, 7.36], [6.672, 10.283, 8.738], [3.62, 10.214, 16.069], [8.972, 3.902, 13.152], [5.058, 1.201, 6.358], [2.829, 0.868, 15.302], [3.952, 9.093, 5.96], [9.936, 0.143, 9.819], [4.401, 7.62, 5.423], [2.312, 8.982, 6.001], [0.42, 6.954, 7.138], [1.688, 7.144, 13.569], [8.428, 6.353, 7.636], [4.42, 3.799, 9.876], [5.656, 6.439, 7.446], [1.173, 9.252, 11.16], [4.059, 3.789, 8.299], [4.994, 9.012, 11.637], [3.198, 3.391, 10.976], [7.18, 3.242, 9.535], [4.502, 2.638, 5.907], [7.608, 0.792, 7.839], [0.862, 3.185, 7.835], [8.03, 2.126, 8.71], [8.84, 6.927, 10.412], [9.659, 8.828, 15.143], [1.641, 4.113, 10.785], [9.959, 5.845, 7.877], [2.048, 3.235, 6.735], [9.193, 8.422, 10.923], [10.395, 0.1, 8.272], [7.336, 6.942, 9.717], [1.39, 3.783, 9.262], [3.802, 5.15, 6.103], [4.695, 9.566, 10.091], [5.808, 9.996, 12.625], [8.996, 0.065, 7.41], [3.939, 5.76, 12.876], [5.227, 5.936, 11.857], [0.916, 9.347, 8.011], [0.167, 3.668, 13.314], [5.679, 2.778, 10.055], [5.112, 9.884, 15.491], [6.688, 1.162, 6.523], [1.914, 5.674, 11.206], [2.917, 7.122, 7.619], [8.765, 6.054, 11.755], [3.761, 10.403, 20.421], [8.826, 10.478, 17.518], [4.813, 8.306, 18.658], [6.808, 0.158, 24.639], [8.299, 5.839, 19.02], [6.483, 0.258, 18.857], [8.738, 5.935, 22.999], [6.205, 2.072, 17.1], [3.309, 3.481, 14.988], [10.002, 3.894, 22.258], [1.062, 8.153, 20.203], [7.757, 1.973, 18.722], [8.798, 7.251, 16.146], [7.575, 0.608, 14.985], [0.11, 0.22, 18.707], [5.198, 6.824, 20.129], [0.297, 2.25, 21.362], [5.336, 5.735, 23.509], [8.945, 6.942, 20.738], [5.668, 2.177, 21.765], [4.723, 5.408, 16.501], [3.649, 9.326, 23.467], [7.54, 9.09, 18.842], [10.414, 5.83, 21.683], [7.675, 7.513, 22.293], [3.923, 2.896, 17.594], [10.282, 0.797, 15.143], [3.914, 2.323, 20.511], [6.72, 4.736, 24.483], [7.112, 3.697, 15.261], [0.44, 7.436, 22.763], [5.568, 9.777, 23.449], [2.965, 8.968, 19.296], [6.756, 8.247, 20.524], [7.482, 2.601, 22.549], [6.208, 6.035, 21.705], [6.43, 6.27, 18.589], [4.008, 5.135, 19.934], [2.06, 2.398, 22.384], [9.151, 9.735, 19.935], [2.812, 0.47, 22.211], [6.134, 7.806, 23.619], [1.323, 3.448, 20.008], [0.677, 7.212, 18.438], [0.016, 5.544, 19.437], [6.454, 0.19, 21.832], [4.694, 4.022, 22.486], [7.128, 8.284, 16.755], [3.582, 6.466, 24.011], [3.014, 3.998, 21.315], [3.603, 7.761, 21.035], [1.237, 8.25, 15.09], [8.617, 9.192, 22.91], [9.961, 0.726, 22.354], [8.927, 5.301, 17.093], [8.973, 2.322, 24.588], [8.787, 2.61, 17.033], [1.909, 5.561, 21.976], [4.529, 1.212, 23.035], [10.42, 3.591, 18.448], [1.162, 0.431, 20.44], [8.25, 0.851, 23.47], [3.03, 8.657, 15.888], [10.3, 9.248, 21.624], [8.375, 3.978, 23.684], [6.21, 2.547, 19.818], [9.593, 1.879, 19.656], [8.397, 3.921, 19.306], [2.532, 7.594, 22.767], [1.527, 9.525, 22.515], [4.669, 1.433, 18.838], [5.041, 3.475, 15.903], [8.717, 4.508, 15.406], [9.097, 7.654, 18.228], [1.31, 4.335, 17.245], [5.29, 1.926, 14.197], [8.964, 10.321, 15.766], [1.217, 9.251, 17.921], [3.452, 2.313, 13.203], [1.518, 2.602, 15.887], [0.808, 1.8, 17.722], [2.652, 6.984, 18.27], [1.419, 9.881, 13.623], [8.378, 6.084, 14.703], [3.646, 10.482, 17.705], [7.509, 2.136, 15.904], [5.945, 0.282, 14.197], [5.135, 7.548, 16.734], [0.451, 7.001, 16.363], [10.307, 3.719, 14.996], [1.018, 2.11, 13.503], [3.184, 4.913, 17.984]]}, "structure_after_r2SCAN": {"cell_angstrom": [10.5, 10.5, 30.0], "elements": "Si O O Si Si Si Si O O Si Si O Si O O O O O O Si O O Si O O O O Si O Si O Si O O O O O O Si O O O Si O Si O Si Si O Si O Si Si O O Si O O O O O O O Si O Si O O O O O O O O O O Hf O O O O O O Hf Hf O Hf Hf Hf Hf O Hf O O Hf Hf Hf O O O O O O Hf Hf O O O O O O O Hf O O Hf O O O O O Hf O Hf O O O O O O O Hf O Hf O Hf Hf O O O Hf O Hf Hf Al O O O Al O Lu Lu O O O O O Al Al Lu O O O Lu", "tags": "11100111110010101000110110011010100010101011100001110010100110110111010111121121121111111211121121112122112111212211122121112212122112112111221111111111111111111111", "positions_angstrom": [[0.27, 0.237, 13.582], [4.832, 5.177, 10.425], [3.456, 8.414, 12.12], [3.596, 3.694, 6.751], [5.059, 10.08, 8.571], [8.093, 4.588, 12.13], [2.341, 5.605, 12.952], [9.738, -0.072, 12.388], [1.719, 4.2, 13.539], [2.296, 9.51, 12.139], [6.963, 6.134, 8.339], [6.933, 4.547, 8.629], [10.121, 9.614, 11.017], [4.485, 0.013, 5.361], [6.509, 4.878, 12.475], [4.47, 0.942, 7.875], [2.971, 0.438, 12.036], [0.477, 1.61, 8.018], [4.698, 9.013, 7.423], [1.615, 8.083, 7.21], [5.606, 7.296, 11.684], [9.993, 6.097, 9.5], [4.222, 6.594, 6.704], [0.51, 3.217, 11.648], [8.083, 3.647, 10.808], [10.227, 4.294, 7.36], [6.672, 10.283, 8.738], [3.704, 9.382, 16.277], [9.078, 3.772, 13.141], [5.058, 1.201, 6.358], [2.399, -0.416, 15.691], [3.952, 9.093, 5.96], [9.917, 0.129, 9.805], [4.401, 7.62, 5.423], [2.312, 8.982, 6.001], [0.42, 6.954, 7.138], [1.79, 6.856, 13.754], [8.428, 6.353, 7.636], [4.439, 3.714, 9.857], [5.656, 6.439, 7.446], [1.182, 9.192, 11.003], [4.059, 3.789, 8.299], [4.965, 8.798, 11.584], [3.212, 3.221, 10.895], [7.206, 3.246, 9.54], [4.502, 2.638, 5.907], [7.608, 0.792, 7.839], [0.862, 3.185, 7.835], [8.03, 2.126, 8.71], [8.834, 6.834, 10.416], [9.741, 8.36, 15.263], [1.652, 3.96, 10.811], [9.959, 5.845, 7.877], [2.048, 3.235, 6.735], [9.195, 8.343, 10.804], [10.395, 0.1, 8.272], [7.328, 6.881, 9.737], [1.39, 3.783, 9.262], [3.802, 5.15, 6.103], [4.712, 9.458, 10.057], [5.795, 9.707, 12.608], [8.996, 0.065, 7.41], [3.995, 5.455, 12.934], [5.246, 5.746, 11.906], [0.916, 9.347, 8.011], [0.273, 3.292, 13.348], [5.717, 2.722, 10.026], [5.069, 9.746, 15.533], [6.688, 1.162, 6.523], [1.898, 5.478, 11.36], [2.917, 7.122, 7.619], [8.785, 6.0, 11.785], [3.907, 9.16, 20.689], [8.877, 9.724, 17.581], [4.942, 7.294, 18.778], [6.883, -0.954, 24.664], [8.353, 4.999, 18.913], [6.557, -0.586, 18.818], [8.813, 4.822, 23.024], [6.356, 1.468, 17.163], [3.204, 2.511, 15.074], [10.077, 2.782, 22.283], [1.106, 7.446, 19.936], [7.907, 1.087, 18.753], [8.881, 6.705, 16.138], [7.586, 0.114, 15.032], [0.236, -0.802, 18.77], [5.26, 5.698, 20.143], [0.38, 1.141, 21.435], [5.411, 4.622, 23.534], [9.176, 6.063, 20.831], [5.748, 1.056, 21.79], [4.654, 4.498, 16.442], [3.723, 8.214, 23.492], [7.575, 8.227, 18.92], [10.485, 4.718, 21.692], [7.75, 6.4, 22.318], [3.95, 1.994, 17.524], [10.216, 0.372, 15.074], [4.011, 1.2, 20.485], [6.795, 3.624, 24.508], [7.199, 3.096, 15.256], [0.515, 6.323, 22.788], [5.643, 8.665, 23.474], [3.132, 7.986, 19.387], [6.911, 7.073, 20.463], [7.557, 1.489, 22.574], [6.267, 4.944, 21.72], [6.417, 5.144, 18.553], [4.05, 4.028, 19.929], [2.135, 1.286, 22.409], [9.202, 8.831, 19.994], [2.887, -0.643, 22.236], [6.209, 6.693, 23.644], [1.393, 2.478, 20.112], [0.759, 6.295, 18.263], [0.125, 4.678, 19.392], [6.528, -0.922, 21.857], [4.769, 2.909, 22.511], [7.106, 7.498, 16.87], [3.656, 5.354, 24.036], [3.086, 2.895, 21.356], [3.609, 6.584, 21.023], [1.374, 7.97, 15.398], [8.692, 8.08, 22.935], [10.036, -0.386, 22.379], [8.873, 4.689, 16.963], [9.048, 1.21, 24.613], [8.974, 1.808, 17.107], [1.984, 4.448, 22.002], [4.603, 0.1, 23.06], [10.55, 2.647, 18.598], [1.345, -0.502, 20.434], [8.325, -0.262, 23.495], [3.435, 7.771, 16.023], [10.344, 8.121, 21.641], [8.449, 2.865, 23.709], [6.372, 1.629, 19.903], [9.672, 0.918, 19.73], [8.566, 3.09, 19.295], [2.606, 6.481, 22.792], [1.602, 8.412, 22.54], [4.857, 0.68, 18.753], [5.045, 2.651, 15.864], [8.715, 4.047, 15.208], [9.17, 6.853, 18.266], [1.304, 3.428, 17.275], [5.317, 1.598, 14.001], [8.998, 9.83, 15.818], [1.174, 8.372, 17.553], [3.453, 2.16, 13.023], [1.421, 1.711, 15.942], [0.886, 0.848, 17.828], [2.74, 6.053, 18.237], [1.339, 9.48, 13.519], [8.241, 5.665, 14.666], [3.788, 9.599, 17.92], [7.672, 1.626, 15.987], [5.947, -0.05, 14.175], [5.168, 6.539, 16.846], [0.509, 6.345, 16.222], [10.329, 3.21, 14.974], [1.038, 1.687, 13.456], [3.178, 3.982, 17.992]]}, "run_times": ["melt and quench of 2 cells with the learned potential PET-MAD, 64 runs (164 atoms): 1,995 to 9,779 s each on 4 vCPUs (AMD EPYC, Intel Xeon).", "r²SCAN relaxation, 128 runs (164 atoms): 112 to 1,323 s each on 16 vCPUs (AMD EPYC, Intel Xeon).", "HSE06 single point, 4 runs (164 atoms): 465 to 847 s each on 16 vCPUs (AMD EPYC, Intel Xeon)."]}